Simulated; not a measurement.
{"formula": "FePt12Cu3", "space_group": "P4/mmm", "property": "electric field gradients and quadrupole couplings", "method": {"name": "r²SCAN", "program": "dft", "known_error": "These runs use the DFT code's usual PAW data, as the ground state did."}, "notes": ["The gradients are for atoms at rest. Vzz is the tensor's principal value of largest size. A coupling is the size of eQVzz/h, for the isotope's tabulated quadrupole moment Q (Stone, IAEA, INDC(NDS)-0833, 2021). A site's number counts its element's sites in the structure's order.", "Spin–orbit coupling is left out, which can move the gradients at and beside Pt. In our tests it moved some heavy elements' by next to nothing, and Bi's in Bi₂Se₃ by over half.", "At Fe, Cu1 and Cu2, a coarser mesh of k-points may change the gradient by up to a quarter, or by 0.04 × 10²¹ V/m² where it is small.", "The gradients are those of the magnetic state, whose order, uneven filling of the orbitals or slight distortion can give a site a gradient or an asymmetry that the structure's symmetry forbids. Where it makes a site's atoms differ, the largest is given. An NQR line leaves out the hyperfine field of that order, which would split it.", "The remaining notes are on the crystal's structure and ground state.", "r²SCAN puts the magnetic metals Cr, Fe and Co too low in energy beside many of their compounds, so one that has been made can seem unstable, most of all where that element is among its competing phases.", "r²SCAN can give a metal moments that are too large, or that the real one lacks, and can choose the wrong order."], "caution": "Some of these results are doubtful; see the notes after them.", "structure": {"cell": {"a": 3.873, "c": 15.444}, "sites": [["Fe", "1a", 0, 0, 0], ["Pt", "1c", 0.5, 0.5, 0], ["Pt", "1d", 0.5, 0.5, 0.5], ["Pt", "2h", 0.5, 0.5, 0.2503], ["Pt", "4i", 0, 0.5, 0.1245], ["Pt", "4i", 0, 0.5, 0.3753], ["Cu", "1b", 0, 0, 0.5], ["Cu", "2g", 0, 0, 0.251]], "relaxed_in": "r²SCAN", "starting_structure": "a calculated one from the Alexandria database"}, "values": {"sites": {"Fe": {"Vzz_1e21_V_per_m2": -0.03}, "Pt1": {"Vzz_1e21_V_per_m2": -7.39, "asymmetry": 0.0, "Vzz_axis": "along c"}, "Pt2": {"Vzz_1e21_V_per_m2": -3.13, "asymmetry": 0.0, "Vzz_axis": "along c"}, "Pt3": {"Vzz_1e21_V_per_m2": -3.71, "asymmetry": 0.0, "Vzz_axis": "along c"}, "Pt4": {"Vzz_1e21_V_per_m2": -6.03, "asymmetry": 0.01, "Vzz_axis": "at right angles to c"}, "Pt5": {"Vzz_1e21_V_per_m2": -4.17, "asymmetry": 0.11, "Vzz_axis": "at right angles to c"}, "Cu1": {"Vzz_1e21_V_per_m2": -0.01}, "Cu2": {"Vzz_1e21_V_per_m2": 0.26, "asymmetry": 0.0, "isotope": "63Cu", "quadrupole_coupling_size_MHz": 1.36, "highest_NQR_line_MHz": 0.68}}}, "ground_state": {"method": "r²SCAN", "program": "dft", "energy_above_hull_meV_per_atom": 5, "magnetic_order": "ferromagnetic", "kind_of_order_is_decided_in_this_method": false}, "notes_on_the_results": {"notes": ["At Pt2, a coarser mesh of k-points changes the gradient by 10%.", "At Pt5, a coarser mesh of k-points changes the gradient by 8%.", "By Löwdin's projections in the DFT code, Pt1's d orbitals hold 8.99 electrons, and dxy + dx²−y² − (dxz + dyz)/2 − dz² is +0.06, with z along the axis of Vzz; Pt4's d orbitals hold 8.99 electrons, and dxy + dx²−y² − (dxz + dyz)/2 − dz² is +0.08, with z along the axis of Vzz; Pt5's d orbitals hold 9.00 electrons, and dxy + dx²−y² − (dxz + dyz)/2 − dz² is +0.10, with z along the axis of Vzz. These counts move charge from anions to cations, so they compare only between sites with like neighbours, and to about 0.03 electron. A positive imbalance makes Vzz more positive, but uneven p orbitals, which aren't counted, often outweigh it.", "The gradient at Pt1, Pt2, Pt3, Pt4 and Pt5 is what is left of large parts that cancel.", "We haven't compared a gradient at Pt1, Pt2, Pt3, Pt4 and Pt5 with measurement, so the known error doesn't cover it.", "At Fe the asymmetry comes out as 0.00. Only Vzz is given as a value, and it shows only that the gradient is near zero, since in a metal so small a one may be mostly the k-mesh's noise.", "At Cu1 the asymmetry comes out as 0.00, and 63Cu's coupling and highest NQR line as 0.043 and 0.022 MHz. Only Vzz is given as a value, and it shows only that the gradient is near zero, since in a metal so small a one may be mostly the k-mesh's noise.", "The remaining notes are on the crystal's structure and ground state.", "The magnetic order is undecided, since the lowest states are too close to rank with confidence."]}, "run_times": {"this_property": ["r²SCAN single point with electric field gradients (16 atoms, 864 k-points, spin-polarised): 93 s on 16 vCPUs (Intel Xeon).", "r²SCAN single point with electric field gradients on a coarser k-mesh as a check (16 atoms, 392 k-points, spin-polarised): 4.8 min on 4 vCPUs (Intel Xeon).", "r²SCAN single point (16 atoms, 1,152 k-points, spin-polarised): 2.2 min on 16 vCPUs (AMD EPYC).", "Together these used 80 vCPU-minutes."]}}